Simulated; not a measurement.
{"formula": "Ba2ErCu3O6", "space_group": "P4/mmm", "property": "magnetic ground state among collinear orders", "method": {"name": "r²SCAN", "program": "our DFT code", "known_error": "On insulators without a U in our tests, it told rightly whether a magnet has a net moment or is an antiferromagnet in 124 of 135, missed measured ordered moments by 0.4 μB on average, and gave an order to 9 of 22 that really have none. Its competing phases and elements may have used one too. Put on one zero, their energies agreed within 0.13 meV per atom in nine of ten, but about one magnetic run in fifty ended in another state."}, "notes": ["The moments are spins alone, and a site's is that within a sphere whose radius is about 0.4 of its atom's shortest bond.", "A label such as Cu2 counts that element's sites, in the structure's order.", "Er is calculated as trivalent, with its 4f electrons held in the core, so their moment and levels are left out. Its PAW file is pslibrary's, regenerated with an added f projector that was set by agreement with VASP."], "caution": "Some of these results are doubtful; see the notes after them.", "values": {"magnetic_order_without_4f_moments": "antiferromagnetic", "kind_of_order_is_decided_in_this_method": true, "net_moment_without_4f_moments_μB_per_formula_unit": 0.0, "site_moments_without_4f_moments_μB": {"Cu2": [0.5, -0.5]}, "list_of_orders": [{"order": "the ground state's order (spins opposed in all of the Cu2–Cu2 pairs at 3.16 Å, all at 3.83 Å and all at 8.77 Å)", "energy_meV_per_magnetic_atom": -60}, {"order": "spins opposed in all of the Cu2–Cu2 pairs at 3.16 Å, all at 3.83 Å and none at 8.77 Å", "energy_meV_per_magnetic_atom": -60}, {"order": "spins opposed in none of the Cu2–Cu2 pairs at 3.16 Å, all at 3.83 Å and all at 8.77 Å", "energy_meV_per_magnetic_atom": -52}, {"order": "spins opposed in none of the Cu2–Cu2 pairs at 3.16 Å, all at 3.83 Å and none at 8.77 Å", "energy_meV_per_magnetic_atom": -52}, {"order": "no moments", "energy_meV_per_magnetic_atom": 0}]}, "structure": {"cell": {"a": 3.832, "c": 11.886}, "sites": [["Ba", "2g", 0, 0, 0.3052], ["Er", "1a", 0, 0, 0], ["Cu", "1d", 0.5, 0.5, 0.5], ["Cu", "2h", 0.5, 0.5, 0.1324], ["O", "2h", 0.5, 0.5, 0.3488], ["O", "4i", 0, 0.5, 0.1182]], "relaxed_in": "r²SCAN", "starting_structure": "a calculated one from the Open Quantum Materials Database"}, "ground_state": {"method": "r²SCAN", "program": "our DFT code", "energy_above_hull_meV_per_atom": 0}, "notes_on_the_results": {"notes": ["By their coarse meshes of k-points, the list's energies can be several meV off.", "Spins are opposed in all of the Cu2–Cu2 pairs at 3.15 Å and in all at 3.83 Å. The spins form (112) layers 1.3 Å apart, two up and two down. The pairs that O bridges at over 140° are Cu–O–Cu at 3.83 Å (170°), all opposed.", "This is the lowest state found from 11 collinear starts. The list's distances and energies, per magnetic atom, are from rougher runs with fewer k-points, on the structure relaxed from parallel spins. With the two compared states relaxed and with the full k-points, this state lies 63 meV per magnetic atom below the state without moments. The atoms that count as magnetic here are 2/3 of the Cu.", "Without a U, the gap in r²SCAN of a compound with moments on an open d shell can be several times too narrow."]}}